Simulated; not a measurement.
{"material": "amorphous SiO₂/largely crystalline HfO₂ with an oxide layer of 50% Ba and 50% Pa", "family": "dipole layers between amorphous silica and largely crystalline hafnia", "design": {"dopant": "Ba", "codopant": "Pa", "share": 50}, "added_cations_1e14_per_cm2": {"Ba": 3.63, "Pa": 3.63}, "method": "Learned potentials made this structure. NEP89 quenched the two films, and PET-MAD relaxed them, and then, with every mass set to 25 u, melted the middle of the stack at 5000 K, held it at 3200 K for 4.5 ps, cooled it to 1400 K in 9 ps and then to 100 K, and relaxed it. r²SCAN at 500 eV (PAW, Γ point, dipole correction) then relaxed it for up to 12 steps, towards 0.12 eV/Å. Atoms tagged 0 stayed where the potentials put them, and those tagged 2 moved as one body. The undoped stacks' and crystalline oxides' values were calculated beforehand in the DFT code, with the same PAW files. A threshold shift is the vacuum step of a blank, which is the same stack with a layer of HfO₂, less this stack's.", "check_against_measurements": "This method missed its check: for six elements, differences between mean shifts were 0.32 V off, where 0.25 was allowed and predicting no change gives 0.44. That supports a large change's direction, and not its size. The other quantities are unchecked. No measured shift was compared for Ba. No measured shift was compared for Pa.", "limits": "There is no silicon channel, gate metal or fixed charge, and the layer was put at the interface by hand. The potentials have no explicit long-range electrostatics. PET-MAD's energies favour large dipoles more than r²SCAN's do, so it probably exaggerates differences between layers. The slab's free faces can set its gap. The melt's height is fixed by an assumed volume for each oxide, which the added thickness mostly repeats.", "note": "This is one small glass. Its step scatters from glass to glass by 0.6 to 1.2 V, depending on the layer, so only the mean of many is a prediction. A state's shares are as the DFT code divides it among the atoms, and another division would give other shares.", "zero_of_the_shifts": "The blank only adds HfO₂ to HfO₂, which should shift nothing, yet its vacuum step lies 0.26 ± 0.05 V from that of the stack with no layer, for an unknown cause. So the zero of these shifts is unsure by about that much, and those from the blank were mostly more negative than the measured ones.", "threshold_shift_of_all_cells_V": {"mean": -0.665, "standard_error": 0.073, "cells": 128, "mean_from_the_stack_with_no_layer": -0.401}, "r2SCAN": {"vacuum_step_hafnia_less_silica_eV": -0.308, "slab_gap_eV": 3.153, "highest_filled_state_shares": {"O": 0.82, "Si": 0.01, "Hf": 0.01, "Pa": 0.16, "Ba": 0.01}, "lowest_empty_state_shares": {"O": 0.09, "Si": 0.0, "Hf": 0.0, "Pa": 0.9, "Ba": 0.0}, "threshold_shift_V": -1.598, "largest_force_left_eV_per_angstrom": 0.036, "dopants": {"Ba": {"effective_coordination_number": 5.81, "oxygen_bond_angstrom": 2.71, "share_of_its_oxygens_on_Si": 0.58, "share_of_its_oxygens_on_Hf": 0.38}, "Pa": {"effective_coordination_number": 4.9, "oxygen_bond_angstrom": 2.148, "share_of_its_oxygens_on_Si": 0.48, "share_of_its_oxygens_on_Hf": 0.33}}, "Si_O_Si_bridges": 39, "oxygens_on_one_Si": 18, "O_O_bonds": 0}, "structure_from_the_learned_potentials": {"cell_angstrom": [10.5, 10.5, 30.0], "elements": "O O O O O Si O Si O O O O Si O Si O Si O Si O O O O Si O Si Si Si O Si O O O Si O Si Si O Si Si O O Si O O Si O Si O O O O O O O Si Si O O O O Si O O O O O O Si O O Si O Hf O O O O Hf Hf O O Hf O O Hf O O Hf O Hf O O O O O Hf O Hf O O O O O O O Hf O O O Hf Hf Hf O O Hf O Hf Hf O O O Hf Hf Hf O O O O O O Hf Hf Hf O O Hf O O O O O O Hf Pa Pa O O O Ba O Pa O O Ba O Pa O O O Ba O O Ba O O", "tags": "0001011101010110011000000001011011100000001011011100110001011111101111011222212112112211212122221211222212212112211212122211112221121112111112121111111111111111111111", "positions_angstrom": [[1.98, 3.914, 8.152], [7.871, 2.614, 8.27], [5.545, 5.747, 6.774], [4.937, 7.814, 10.427], [4.013, 0.08, 6.194], [8.207, 10.251, 10.912], [6.911, 4.891, 9.827], [10.117, 8.394, 12.464], [9.98, 6.447, 5.392], [1.619, 2.992, 14.164], [4.756, 4.007, 8.542], [4.687, 4.232, 11.291], [0.583, 4.335, 8.882], [6.939, 9.486, 10.239], [3.574, 8.131, 11.321], [0.914, 9.46, 9.132], [7.845, 2.907, 6.655], [0.076, 6.937, 11.831], [2.055, 10.486, 9.781], [8.814, 4.104, 6.134], [8.344, 1.584, 5.82], [6.611, 7.559, 8.451], [1.002, 4.284, 5.739], [5.262, 9.753, 6.81], [1.362, 9.98, 6.618], [8.335, 0.04, 6.342], [10.143, 5.045, 6.233], [4.986, 2.645, 11.742], [5.351, 8.254, 6.187], [9.04, 5.191, 18.435], [7.877, 0.598, 12.27], [2.798, 0.661, 8.446], [1.405, 0.571, 17.222], [6.264, 8.359, 17.08], [3.788, 1.77, 12.262], [9.176, 7.733, 6.031], [5.084, 4.227, 6.972], [10.095, 8.07, 7.328], [2.203, 3.553, 6.564], [0.196, 9.522, 7.683], [6.27, 3.27, 6.404], [4.989, 9.603, 8.397], [1.721, 4.619, 14.35], [9.394, 0.018, 7.597], [8.851, 0.787, 9.879], [5.621, 3.984, 9.908], [2.123, 1.965, 6.259], [1.396, 6.029, 11.506], [8.952, 1.326, 16.911], [8.354, 2.52, 14.061], [6.756, 10.362, 6.681], [8.835, 9.25, 5.413], [2.539, 6.942, 10.856], [3.886, 8.121, 12.858], [10.26, 2.956, 9.055], [2.582, 0.539, 6.846], [6.294, 7.138, 6.904], [3.054, 9.559, 10.681], [7.734, 7.048, 6.223], [1.88, 5.249, 12.815], [6.252, 2.647, 12.763], [7.814, 2.265, 12.565], [8.492, 2.923, 11.167], [0.318, 5.136, 15.004], [0.273, 2.378, 18.858], [10.331, 5.324, 7.835], [5.732, 2.346, 10.284], [0.756, 5.089, 10.293], [8.816, 2.375, 9.616], [8.807, 3.965, 17.36], [3.7, 4.014, 6.156], [5.819, 8.67, 9.417], [5.463, 10.042, 20.311], [1.898, 7.297, 23.08], [5.395, 0.614, 24.608], [0.147, 0.927, 22.781], [5.394, 3.421, 24.545], [10.449, 10.497, 19.517], [8.898, 2.047, 23.075], [5.283, 0.862, 18.552], [7.398, 8.128, 15.952], [1.895, 0.614, 24.603], [3.689, 3.564, 20.423], [5.308, 2.321, 20.994], [5.399, 8.674, 24.554], [5.398, 7.298, 23.084], [3.406, 4.985, 18.49], [5.965, 9.957, 17.24], [3.648, 9.962, 24.179], [5.801, 4.784, 17.487], [0.149, 9.964, 24.177], [0.094, 8.133, 15.805], [3.647, 0.928, 22.787], [8.898, 5.861, 24.605], [5.393, 5.86, 24.607], [7.151, 8.706, 22.602], [8.925, 1.243, 18.91], [0.147, 6.18, 22.785], [3.954, 3.793, 16.782], [7.93, 10.137, 19.433], [1.896, 5.86, 24.601], [3.647, 6.181, 22.785], [1.894, 3.421, 24.54], [7.147, 6.182, 22.792], [7.665, 5.315, 15.067], [3.641, 3.45, 22.59], [0.145, 4.71, 24.17], [8.93, 7.834, 20.914], [0.147, 8.701, 22.599], [5.344, 4.778, 20.281], [0.327, 3.515, 20.487], [3.643, 4.711, 24.171], [5.396, 2.046, 23.078], [8.922, 2.501, 20.821], [3.613, 2.251, 18.902], [7.148, 9.964, 24.183], [2.026, 3.22, 16.866], [1.896, 2.046, 23.072], [7.097, 8.689, 20.424], [1.9, 8.672, 24.549], [8.896, 3.422, 24.544], [0.142, 3.452, 22.587], [1.876, 6.257, 19.334], [1.868, 0.87, 19.181], [0.251, 8.741, 20.407], [5.309, 3.874, 15.114], [7.145, 3.455, 22.592], [7.147, 0.932, 22.794], [8.899, 8.673, 24.557], [3.557, 7.446, 19.028], [1.857, 7.404, 21.005], [7.145, 4.711, 24.176], [6.975, 3.465, 20.48], [3.769, 8.938, 20.418], [2.025, 9.941, 20.686], [8.902, 0.615, 24.605], [5.197, 6.226, 18.808], [1.892, 2.216, 20.913], [7.002, 2.151, 18.955], [5.392, 7.474, 20.9], [7.99, 4.996, 19.652], [3.656, 8.704, 22.598], [0.768, 7.788, 18.74], [8.898, 7.3, 23.085], [1.953, 0.796, 13.031], [7.068, 3.528, 16.031], [1.993, 4.729, 20.714], [6.642, 7.74, 18.601], [8.978, 6.55, 17.637], [2.531, 8.873, 16.415], [1.409, 1.004, 10.848], [9.283, 6.751, 15.498], [0.155, 0.854, 14.573], [2.895, 0.224, 14.586], [8.625, 6.506, 9.958], [5.265, 2.158, 16.912], [0.484, 2.146, 16.117], [0.037, 5.087, 19.151], [3.011, 5.063, 15.266], [9.225, 9.029, 11.206], [8.295, 10.304, 14.929], [0.846, 9.319, 12.829], [3.536, 10.193, 18.673], [5.113, 6.333, 14.17], [4.979, 7.415, 16.759], [9.004, 8.013, 13.563]]}, "structure_after_r2SCAN": {"cell_angstrom": [10.5, 10.5, 30.0], "elements": "O O O O O Si O Si O O O O Si O Si O Si O Si O O O O Si O Si Si Si O Si O O O Si O Si Si O Si Si O O Si O O Si O Si O O O O O O O Si Si O O O O Si O O O O O O Si O O Si O Hf O O O O Hf Hf O O Hf O O Hf O O Hf O Hf O O O O O Hf O Hf O O O O O O O Hf O O O Hf Hf Hf O O Hf O Hf Hf O O O Hf Hf Hf O O O O O O Hf Hf Hf O O Hf O O O O O O Hf Pa Pa O O O Ba O Pa O O Ba O Pa O O O Ba O O Ba O O", "tags": "0001011101010110011000000001011011100000001011011100110001011111101111011222212112112211212122221211222212212112211212122211112221121112111112121111111111111111111111", "positions_angstrom": [[1.98, 3.914, 8.152], [7.871, 2.614, 8.27], [5.545, 5.747, 6.774], [4.964, 7.896, 10.478], [4.013, 0.08, 6.194], [8.305, 10.205, 10.807], [6.987, 4.875, 9.713], [10.139, 8.381, 12.31], [9.98, 6.447, 5.392], [1.664, 2.982, 13.846], [4.756, 4.007, 8.542], [4.883, 4.186, 11.3], [0.583, 4.335, 8.882], [6.988, 9.501, 10.185], [3.545, 8.182, 11.29], [0.914, 9.46, 9.132], [7.845, 2.907, 6.655], [0.152, 6.914, 11.77], [2.033, 10.509, 9.757], [8.814, 4.104, 6.134], [8.344, 1.584, 5.82], [6.611, 7.559, 8.451], [1.002, 4.284, 5.739], [5.262, 9.753, 6.81], [1.362, 9.98, 6.618], [8.335, 0.04, 6.342], [10.143, 5.045, 6.233], [5.081, 2.552, 11.637], [5.351, 8.254, 6.187], [9.084, 5.19, 18.052], [8.052, 0.496, 12.207], [2.798, 0.661, 8.446], [1.276, 0.498, 16.862], [6.234, 8.214, 16.65], [3.801, 1.737, 12.012], [9.176, 7.733, 6.031], [5.084, 4.227, 6.972], [10.095, 8.07, 7.328], [2.203, 3.553, 6.564], [0.196, 9.522, 7.683], [6.27, 3.27, 6.404], [4.989, 9.603, 8.397], [1.825, 4.581, 14.122], [9.394, 0.018, 7.597], [8.897, 0.79, 9.812], [5.71, 3.961, 9.852], [2.123, 1.965, 6.259], [1.482, 6.07, 11.389], [8.925, 1.36, 16.602], [8.43, 2.479, 13.954], [6.756, 10.362, 6.681], [8.835, 9.25, 5.413], [2.558, 7.013, 10.673], [3.75, 8.092, 12.838], [10.26, 2.956, 9.055], [2.582, 0.539, 6.846], [6.294, 7.138, 6.904], [3.037, 9.629, 10.694], [7.734, 7.048, 6.223], [2.066, 5.291, 12.644], [6.297, 2.347, 12.685], [7.884, 2.146, 12.484], [8.508, 2.899, 11.135], [0.424, 5.064, 14.786], [0.292, 2.353, 18.411], [10.331, 5.324, 7.835], [5.831, 2.321, 10.17], [0.787, 5.09, 10.264], [8.826, 2.373, 9.59], [8.948, 4.013, 16.906], [3.7, 4.014, 6.156], [5.84, 8.685, 9.414], [5.518, 9.947, 19.872], [1.948, 7.216, 22.641], [5.445, 0.534, 24.169], [0.197, 0.847, 22.343], [5.444, 3.341, 24.107], [10.474, 10.472, 19.23], [8.948, 1.966, 22.636], [5.343, 0.73, 18.122], [7.348, 7.932, 15.519], [1.945, 0.534, 24.164], [3.733, 3.474, 19.999], [5.355, 2.235, 20.57], [5.449, 8.594, 24.115], [5.449, 7.218, 22.646], [3.466, 4.884, 18.114], [5.976, 9.813, 16.783], [3.698, 9.882, 23.74], [5.894, 4.64, 17.166], [0.199, 9.884, 23.739], [-0.017, 8.059, 15.407], [3.697, 0.848, 22.349], [8.948, 5.781, 24.166], [5.443, 5.78, 24.169], [7.202, 8.626, 22.164], [8.942, 1.165, 18.59], [0.197, 6.1, 22.347], [4.038, 3.668, 16.447], [7.933, 10.022, 18.911], [1.946, 5.78, 24.162], [3.697, 6.101, 22.346], [1.944, 3.341, 24.102], [7.197, 6.102, 22.354], [7.705, 5.18, 14.684], [3.691, 3.37, 22.152], [0.195, 4.63, 23.731], [8.98, 7.76, 20.47], [0.197, 8.621, 22.161], [5.379, 4.695, 19.912], [0.381, 3.458, 20.063], [3.694, 4.63, 23.733], [5.446, 1.966, 22.64], [8.965, 2.422, 20.399], [3.714, 2.16, 18.469], [7.199, 9.884, 23.745], [2.153, 3.019, 16.5], [1.946, 1.966, 22.633], [7.151, 8.585, 19.971], [1.951, 8.592, 24.11], [8.946, 3.342, 24.105], [0.192, 3.372, 22.148], [1.93, 6.19, 18.913], [1.913, 0.788, 18.748], [0.304, 8.664, 19.976], [5.376, 3.803, 14.796], [7.196, 3.375, 22.154], [7.198, 0.851, 22.355], [8.949, 8.593, 24.118], [3.608, 7.356, 18.628], [1.893, 7.325, 20.576], [7.196, 4.631, 23.738], [7.0, 3.402, 20.062], [3.816, 8.858, 19.983], [2.086, 9.86, 20.24], [8.952, 0.535, 24.166], [5.239, 6.128, 18.439], [1.937, 2.145, 20.46], [7.04, 2.084, 18.554], [5.457, 7.382, 20.462], [8.022, 4.932, 19.242], [3.706, 8.624, 22.159], [0.848, 7.742, 18.307], [8.949, 7.22, 22.646], [1.969, 0.849, 12.88], [7.12, 3.392, 15.727], [2.04, 4.654, 20.288], [6.658, 7.637, 18.168], [8.988, 6.569, 17.287], [2.473, 8.788, 15.931], [1.341, 1.052, 10.754], [9.253, 6.6, 15.14], [0.2, 0.905, 14.334], [2.979, 0.288, 14.38], [8.688, 6.514, 9.907], [5.395, 2.028, 16.499], [0.419, 2.207, 15.884], [0.069, 5.063, 18.777], [3.112, 4.988, 15.032], [9.338, 8.979, 10.971], [8.426, 10.134, 14.805], [0.827, 9.323, 12.724], [3.576, 10.113, 18.226], [5.224, 6.218, 13.833], [4.957, 7.258, 16.368], [8.905, 7.954, 13.253]]}, "run_times": ["melt and quench of 2 cells with the learned potential PET-MAD, 64 runs (166 atoms): 2,533 to 7,048 s each on 4 vCPUs (AMD EPYC, Intel Xeon).", "r²SCAN relaxation, 128 runs (166 atoms): 292 to 1,799 s each on 16 vCPUs (AMD EPYC, Intel Xeon).", "HSE06 single point, 4 runs (166 atoms): 450 to 884 s each on 16 vCPUs (AMD EPYC, Intel Xeon)."]}